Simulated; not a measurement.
{"material": "amorphous C₅₈H₄₂ at 2.240 g/cm³", "family": "covalent amorphous films", "design": {"base": "C", "second": "H", "second_percent": 42, "third": null, "third_percent": 0, "fourth": null, "fourth_percent": 0, "packing": 91}, "nominal_atomic_percent": {"C": 58.0, "H": 42.0}, "method": "One cell of this glass, which learned potentials quenched from the melt and DFT then relaxed. One cell's values scatter about the glass's. Springs hindered gas molecules from forming while it was hot, and where there is Si they also hinder any O from bonding to C or H. The density is an input. So fast a quench leaves far more dangling bonds than a real film has, and the composition may really crystallise or unmix. VASP then calculated the cells in r²SCAN+rVV10 at one k-point, without spin. A cell counts as relaxed if no force is over 0.15 eV/Å. A learned potential proposes how the ions follow a strain or a field, and directions in which it slides are pinned. That can leave one cell's modulus a fifth too high. The moduli are Voigt's averages, an upper bound. Neighbours are counted within 0.4 Å of the sum of their covalent radii but not across four-membered rings, and their means are over the atoms other than hydrogen. The mean bond length averages each kind of bond's median, and leaves out bonds to hydrogen. The formation energy is from the elements' crystals and molecules, whose runs had their own cutoff and k-meshes, with no correction. The electrons' responses are plain r²SCAN's. The spectrum is of independent electrons on a finer mesh, with the empty bands raised by HSE06's shift. The index is at 633 nm, from ε∞ in a finite field, with that spectrum's dispersion. A defect's absorption can pull a cell's index below √ε∞.", "check_against_measurements": {"summary": "Against measurements on deposited films, at their measured densities, this method's mean error, and its root-mean-square error in a change, were: Young's modulus 15% high and 31% (9 cases, and 4 with no value); index 31% high and 76% (10 cases, and 7 with no value); dielectric constant κ 4% low and 23% (13 cases, and 1 with no value). Over amorphous materials of all sorts, they were 1% high and 2% for 50 bond lengths, and 1% high and 13% for 53 coordination numbers. The index did no better than predicting no change. No formation energy or thermal conductivity was compared.", "properties": {"Young's modulus": {"bar": "missed, with an error in a change of 31%, against a bar of 22% and 143% for predicting no change", "least_change_taken_as_resolved": "37%"}, "dielectric constant κ": {"bar": "missed, with an error in a change of 23%, against a bar of 15% and 40% for predicting no change", "least_change_taken_as_resolved": "27%"}, "mean bond length": {"bar": "missed, with an error in a change of 2.7% among films, against a bar of 2% and 22% for predicting no change", "least_change_taken_as_resolved": "4%"}, "mean coordination number": {"bar": "missed, with an error in a change of 13% (15% among films), against a bar of 10% and 69% for predicting no change", "least_change_taken_as_resolved": "17%"}}, "failed": {"refractive index": "an error in a change of 76%, against a bar of 3.5% and 18% for predicting no change"}}, "atoms_in_the_cell": {"C": 83, "H": 60}, "density_g_per_cm3": 2.24, "youngs_modulus_gpa": 266.396, "mean_coordination": 3.614, "mean_bond_length_angstrom": 1.499, "formation_energy_ev_per_atom": 0.206, "pressure_gpa": 17.307, "bulk_modulus_gpa": 192.742, "shear_modulus_gpa": 104.91, "electronic_dielectric_constant": 5.85, "hse06_gap_between_levels_at_gamma_ev": 1.026, "failures": [], "structure_from_the_learned_potential": {"cubic_cell_side_angstrom": 9.22, "positions_angstrom": {"C": [[8.18, 0.605, 2.075], [0.436, 2.192, 9.031], [7.453, 2.617, 5.889], [7.851, 2.036, 7.274], [3.01, 7.775, 6.179], [0.466, 5.648, 1.181], [8.018, 6.238, 3.438], [3.156, 3.188, 7.828], [6.948, 8.013, 8.999], [0.514, 0.361, 7.488], [4.985, 1.741, 7.801], [0.08, 8.822, 3.914], [3.751, 6.765, 2.919], [5.718, 0.543, 7.526], [1.925, 5.255, 7.131], [9.012, 2.056, 3.847], [8.898, 6.748, 6.202], [5.853, 2.438, 8.876], [6.147, 5.674, 9.098], [5.168, 0.689, 2.812], [7.582, 6.502, 2.178], [5.736, 6.872, 4.277], [3.728, 4.532, 5.592], [3.773, 9.018, 6.004], [0.428, 5.882, 5.272], [7.098, 6.336, 4.598], [6.55, 2.739, 3.558], [2.864, 0.925, 6.536], [1.204, 7.999, 1.097], [7.525, 5.19, 0.175], [5.419, 4.878, 2.888], [1.839, 6.567, 7.919], [6.311, 1.259, 0.571], [7.195, 0.702, 7.454], [7.008, 4.858, 4.932], [7.375, 1.581, 1.566], [5.962, 7.056, 0.467], [4.287, 4.153, 2.253], [4.282, 2.84, 2.435], [5.886, 5.762, 7.614], [3.74, 1.973, 7.279], [5.22, 6.376, 2.962], [0.131, 1.81, 7.621], [1.845, 1.248, 5.307], [0.075, 3.607, 9.22], [2.933, 6.206, 1.791], [5.195, 2.089, 3.325], [7.58, 1.903, 4.543], [3.169, 4.776, 1.586], [2.645, 3.051, 9.07], [1.353, 8.051, 3.884], [7.1, 3.054, 8.181], [2.443, 0.54, 8.996], [1.861, 1.846, 0.251], [2.463, 8.729, 0.835], [7.718, 4.085, 5.767], [2.332, 4.168, 0.701], [1.499, 5.231, 5.725], [3.275, 4.518, 7.133], [1.03, 6.808, 3.185], [6.64, 0.228, 8.734], [0.949, 2.467, 4.792], [1.989, 0.092, 7.625], [8.785, 3.144, 2.839], [7.761, 7.375, 5.497], [5.976, 4.125, 4.138], [8.131, 8.617, 4.693], [2.249, 7.832, 7.258], [2.381, 4.414, 4.952], [1.4, 6.644, 1.792], [4.871, 3.64, 5.161], [0.139, 6.015, 3.866], [7.264, 0.47, 4.78], [8.313, 5.883, 1.114], [1.954, 3.377, 4.209], [4.593, 2.237, 4.706], [7.998, 3.968, 8.934], [9.098, 0.774, 3.114], [5.111, 0.66, 1.319], [7.408, 2.865, 2.287], [6.21, 7.045, 1.957], [0.956, 4.525, 0.586], [4.936, 8.681, 6.94]], "H": [[3.49, 0.737, 8.871], [6.752, 6.11, 7.089], [0.351, 7.51, 6.555], [5.761, 7.951, 4.264], [5.3, 3.19, 0.203], [1.136, 0.453, 5.412], [0.638, 7.851, 0.194], [2.088, 8.65, 3.369], [6.636, 3.723, 7.481], [1.211, 4.607, 7.643], [6.392, 2.488, 6.04], [7.659, 9.136, 6.912], [4.113, 9.17, 4.991], [3.303, 6.397, 3.84], [4.273, 0.204, 3.203], [5.616, 4.827, 7.172], [8.034, 8.814, 1.757], [8.575, 6.217, 7.102], [3.366, 6.606, 0.879], [2.378, 0.964, 4.406], [9.216, 9.033, 8.269], [1.703, 7.847, 4.892], [3.259, 8.066, 0.54], [4.257, 1.221, 0.996], [2.563, 2.944, 3.446], [8.976, 1.613, 0.433], [0.498, 3.02, 5.594], [3.561, 2.003, 4.7], [0.144, 9.192, 6.556], [0.595, 8.617, 1.72], [7.029, 7.7, 6.214], [8.409, 4.484, 6.482], [4.943, 7.35, 0.241], [7.057, 3.647, 1.641], [1.817, 1.806, 1.344], [6.031, 0.165, 3.206], [4.941, 8.879, 0.979], [7.21, 7.586, 8.042], [5.084, 1.539, 5.363], [6.259, 8.078, 2.264], [5.069, 6.44, 7.432], [4.105, 5.538, 5.491], [5.533, 7.941, 6.443], [6.238, 4.788, 2.186], [3.443, 2.281, 2.061], [0.357, 3.107, 2.111], [5.398, 3.562, 6.096], [8.835, 4.121, 3.303], [2.491, 6.417, 8.772], [0.769, 2.433, 7.014], [6.336, 0.293, 5.289], [5.087, 6.597, 5.095], [2.803, 9.21, 1.751], [7.888, 7.968, 0.316], [3.283, 6.866, 5.686], [0.842, 6.612, 8.33], [5.387, 5.018, 0.311], [3.688, 7.842, 2.948], [4.489, 8.175, 7.792], [3.935, 5.122, 7.732]]}}, "structure_relaxed_by_dft": {"cubic_cell_side_angstrom": 9.22, "positions_angstrom": {"C": [[8.292, 0.616, 1.988], [0.465, 2.178, 9.039], [7.451, 2.618, 5.904], [7.865, 2.036, 7.288], [2.992, 7.781, 6.136], [0.464, 5.65, 1.169], [8.029, 6.246, 3.416], [3.151, 3.202, 7.812], [6.932, 7.99, 8.975], [0.516, 0.353, 7.481], [4.984, 1.744, 7.812], [0.071, 8.834, 3.917], [3.76, 6.767, 2.937], [5.719, 0.537, 7.532], [1.915, 5.265, 7.131], [8.953, 2.041, 3.879], [8.906, 6.751, 6.227], [5.871, 2.436, 8.886], [6.129, 5.66, 9.103], [5.058, 0.7, 2.816], [7.595, 6.551, 2.171], [5.76, 6.883, 4.278], [3.726, 4.556, 5.574], [3.768, 9.023, 5.976], [0.424, 5.899, 5.278], [7.125, 6.349, 4.592], [6.52, 2.723, 3.57], [2.86, 0.93, 6.518], [1.231, 7.995, 1.12], [7.52, 5.178, 0.186], [5.446, 4.888, 2.879], [1.848, 6.581, 7.916], [6.304, 1.238, 0.582], [7.199, 0.708, 7.465], [7.02, 4.86, 4.937], [7.379, 1.548, 1.581], [5.948, 7.048, 0.462], [4.309, 4.17, 2.238], [4.248, 2.865, 2.476], [5.894, 5.75, 7.613], [3.747, 1.983, 7.269], [5.234, 6.392, 2.963], [0.145, 1.801, 7.631], [1.83, 1.238, 5.295], [0.088, 3.589, 0.017], [2.93, 6.204, 1.807], [5.15, 2.092, 3.358], [7.541, 1.907, 4.547], [3.185, 4.778, 1.57], [2.667, 3.046, 9.06], [1.34, 8.028, 3.859], [7.114, 3.053, 8.195], [2.462, 0.518, 8.98], [1.898, 1.835, 0.251], [2.49, 8.692, 0.799], [7.722, 4.087, 5.779], [2.347, 4.167, 0.691], [1.491, 5.228, 5.725], [3.269, 4.534, 7.119], [1.076, 6.747, 3.214], [6.627, 0.213, 8.738], [0.919, 2.449, 4.806], [1.996, 0.091, 7.611], [8.763, 3.125, 2.853], [7.776, 7.391, 5.517], [5.976, 4.131, 4.135], [8.148, 8.667, 4.755], [2.244, 7.837, 7.23], [2.373, 4.402, 4.949], [1.404, 6.634, 1.8], [4.876, 3.662, 5.164], [0.141, 5.987, 3.864], [7.229, 0.472, 4.792], [8.305, 5.884, 1.11], [1.934, 3.36, 4.218], [4.592, 2.248, 4.746], [8.012, 3.96, 8.949], [9.125, 0.783, 3.112], [5.068, 0.694, 1.317], [7.386, 2.838, 2.309], [6.205, 7.075, 1.951], [0.963, 4.523, 0.585], [4.925, 8.683, 6.923]], "H": [[3.508, 0.706, 8.84], [6.784, 6.061, 7.098], [0.375, 7.505, 6.578], [5.78, 7.965, 4.268], [5.328, 3.189, 0.226], [1.13, 0.429, 5.397], [0.597, 7.891, 0.254], [2.076, 8.632, 3.343], [6.652, 3.738, 7.505], [1.202, 4.618, 7.65], [6.391, 2.5, 6.074], [7.662, 9.136, 6.931], [4.113, 9.195, 4.964], [3.323, 6.41, 3.869], [4.094, 0.298, 3.141], [5.601, 4.82, 7.172], [8.216, 8.843, 1.588], [8.577, 6.218, 7.126], [3.369, 6.616, 0.902], [2.36, 0.962, 4.385], [0.003, 9.007, 8.259], [1.709, 7.893, 4.882], [3.253, 8.008, 0.448], [4.246, 1.306, 0.983], [2.581, 2.896, 3.501], [9.038, 1.574, 0.445], [0.467, 3.001, 5.615], [3.56, 2.015, 4.774], [0.144, 9.193, 6.542], [0.705, 8.646, 1.788], [7.035, 7.692, 6.239], [8.429, 4.478, 6.488], [4.926, 7.347, 0.231], [7.01, 3.599, 1.65], [1.86, 1.783, 1.35], [5.839, 0.089, 3.242], [4.86, 8.919, 0.964], [7.13, 7.577, 7.994], [5.11, 1.571, 5.403], [6.241, 8.121, 2.23], [5.095, 6.45, 7.409], [4.109, 5.563, 5.479], [5.517, 7.934, 6.429], [6.276, 4.81, 2.19], [3.396, 2.317, 2.11], [0.333, 3.05, 2.122], [5.398, 3.598, 6.107], [8.833, 4.107, 3.305], [2.519, 6.434, 8.76], [0.797, 2.418, 7.025], [6.291, 0.271, 5.271], [5.116, 6.609, 5.104], [2.887, 9.141, 1.708], [7.899, 7.905, 0.242], [3.287, 6.864, 5.671], [0.861, 6.637, 8.352], [5.357, 5.01, 0.307], [3.697, 7.847, 2.959], [4.458, 8.174, 7.764], [3.937, 5.141, 7.711]]}}, "run_times": ["melt and quenches on learned NEPs in LAMMPS, and an anneal on PET-MAD-S 1.6, 6 runs (142 to 143 atoms): 9,746 to 14,778 s each on 4 vCPUs (AMD EPYC).", "r²SCAN+rVV10 relaxation in VASP, 6 runs (142 to 143 atoms): 367 to 1,690 s each on 16 vCPUs (AMD EPYC).", "r²SCAN response to a field in VASP, with no result, 2 runs: 57 to 92 s each on 16 vCPUs (AMD EPYC).", "r²SCAN+rVV10 elastic constants in VASP, 6 runs (142 to 143 atoms): 639 to 1,437 s each on 16 vCPUs (AMD EPYC).", "HSE06 levels in VASP, 4 runs (143 atoms): 78 to 194 s each on 16 vCPUs (AMD EPYC, Intel Xeon).", "r²SCAN optical spectrum in VASP, 4 runs (143 atoms): 308 to 580 s each on 16 vCPUs (AMD EPYC).", "r²SCAN response to a field in VASP, 2 runs (143 atoms): 927 to 1,244 s each on 16 vCPUs (AMD EPYC).", "r²SCAN+rVV10 force constants in VASP, 2 runs (143 atoms): 643 to 673 s each on 16 vCPUs (AMD EPYC)."]}